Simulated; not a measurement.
{"formula": "CaMg4Zn2", "space_group": "Cmmm", "property": "plasma frequency and Fermi velocity", "method": {"name": "r²SCAN", "program": "The DFT code and BoltzTraP2 26.3.1", "known_error": "In our tests on 28 metals, its plasma frequencies missed the measured ones by 13% in the median and were mostly too high, most of all in the magnets Fe and FeSn, at 1.7 and 2.6 times the measured."}, "notes": ["BoltzTraP2 interpolated the bands from 1573 irreducible k-points. The sums over the Fermi surface are at 300 K, without spin–orbit coupling. The plasma frequency is Drude's, unscreened. All electrons are taken to have one mean free path λ, which isn't calculated. Correlations that make electrons heavier are left out."], "structure": {"cell": {"a": 4.255, "b": 16.637, "c": 4.424}, "sites": [["Ca", "2a", 0, 0, 0], ["Mg", "4i", 0, 0.3226, 0], ["Mg", "4j", 0, 0.1796, 0.5], ["Zn", "4j", 0, 0.4264, 0.5]], "relaxed_in": "r²SCAN", "starting_structure": "a calculated one from the Alexandria database"}, "values": {"plasma_frequency_eV": 6.58, "rms_fermi_velocity_1e5_m_per_s": 9.17, "resistivity_times_mean_free_path_1e-16_ohm_m2": 10.8, "lowest_plasma_frequency_eV": 6.05, "highest_plasma_frequency_eV": 6.98, "resistivity_times_mean_free_path_along_best_axis_1e-16_ohm_m2": 10.0, "resistivity_times_mean_free_path_along_worst_axis_1e-16_ohm_m2": 12.7}, "ground_state": {"method": "r²SCAN", "program": "dft", "energy_above_hull_meV_per_atom": 15, "magnetic_order": "none"}, "notes_on_the_results": {"notes": ["The plasma frequency is 6.98 eV along a, 6.69 along c and 6.05 along b, with a root mean square of 6.58. On their own k-mesh, these sums have 0.44 states per eV and atom at the Fermi level.", "The resistivity times λ is 10.0 × 10⁻¹⁶ Ω m² along c, 10.1 along a and 12.7 along b, with a harmonic mean of 10.8."]}, "run_times": {"this_property": ["r²SCAN single point with band energies (7 atoms, 270 k-points, bands at 112 k-points): 16 s on 4 vCPUs (AMD EPYC).", "r²SCAN single point with band energies, 6 runs (7 atoms, 270 k-points): from 7 s (bands at 239 k-points) to 17 s (bands at 1,573 k-points) on 16 vCPUs (AMD EPYC), summing to 61 s.", "BoltzTraP2, band interpolation and Boltzmann transport, 4 runs (7 atoms, 7 bands): from 14 s (112 irreducible k-points) to 32 s (1,573 irreducible k-points) on 4 vCPUs (AMD EPYC), summing to 83 s.", "Together these used 23 vCPU-minutes."]}}